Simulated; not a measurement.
{"formula": "Cu2NiO4", "space_group": "C2/c", "property": "phonon spectrum", "method": {"name": "harmonic phonons by finite displacements in r²SCAN+U", "program": "The DFT code for the forces and phonopy 4.13 for the interpolation, with our own scripts for the force constants and sums", "known_error": "In our tests of r²SCAN on magnetic insulators, mostly with a U, the highest optical frequency at Γ, without any longitudinal shift, was typically 1% from the measured one and at worst 35% (17 crystals), and the entropy, which lacks the spins' part, up to 22% too low (4)."}, "notes": ["The force constants are from frozen waves at 8 distinct wavevectors, on a superlattice that is at least 10 Å across.", "Its magnetic state has less symmetry than its space group, as has any distortion that comes with it, which can split modes, and where it makes two kinds of one named point, the softer is listed.", "The LO–TO splitting is from Born charges and ε∞ found by perturbation theory with PBEsol+U, on the crystal as relaxed in PBEsol+U, with a U of 6.2 eV on Ni, so the longitudinal modes and the highest frequency are less sure than the rest.", "The optical frequencies at Γ are without the shift of the longitudinal modes.", "The sums over the modes are given whether or not the crystal survives to each temperature, and leave out anharmonicity, thermal expansion and the spins' part.", "An instability between the calculated wavevectors could be missed, as could a weak one to a uniform strain.", "The Debye temperature is that of a Debye spectrum with the same mean frequency, and can lie far from the usual one, which rests on the sound waves.", "The dispersion's lines are in the reciprocal axes of the conventional cell, and run from Γ up to the wave that doubles the primitive cell. A point with * is interpolated, which is least sure for the lowest branches, and can make a real mode imaginary. At ζ = 0 the longitudinal modes have their shift for that direction. The moments make some equivalent directions unlike. Each line is only one of those, and its indices don't say which.", "Wavevectors q are in the reciprocal axes of the conventional cell. After ≡ comes the shortest equivalent one.", "The remaining notes are on the crystal's structure and ground state.", "r²SCAN binds monovalent Cu in oxides too weakly against divalent Cu and the metal, by about 0.1 eV for each Cu atom in our test against measurement. So it makes Cu₂O unstable against CuO and Cu, though the real one is stable.", "In our tests on oxides of divalent Mn or Ni, the gap in r²SCAN with a U was mostly too narrow, by up to 1.8 eV.", "r²SCAN+U can choose the wrong magnetic order, or give one to a crystal that really has none."], "values": {"has_imaginary_modes": false, "highest_frequency_cm-1": 699, "optical_frequencies_at_gamma_cm-1": [145, 156, 156, 164, 178, 183, 192, 207, 215, 221, 224, 232, 261, 270, 285, 294, 338, 355, 366, 368, 397, 431, 458, 467, 473, 509, 524, 559, 564, 569, 575, 582, 586, 616, 650, 663, 674, 679, 695], "highest_longitudinal_frequency_at_gamma_cm-1": 699, "frequencies_at_zone_boundary_cm-1": {"q = (1, 0, 0) ≡ (0, 1, 0)": [59, 86, 113, 134, 135, 152, 154, 165, 168, 174, 214, 217, 221, 230, 236, 250, 261, 272, 331, 335, 351, 359, 406, 408, 417, 420, 494, 497, 498, 516, 533, 540, 544, 571, 605, 629, 630, 652, 679, 681, 681, 686], "q = (1/2, 1/2, 0)": [87, 115, 116, 125, 150, 158, 158, 165, 184, 194, 197, 205, 214, 232, 237, 242, 256, 301, 321, 333, 353, 365, 374, 398, 422, 433, 479, 483, 497, 517, 521, 555, 579, 579, 603, 618, 638, 651, 654, 674, 687, 691], "q = (1/2, 1/2, 1/2)": [89, 104, 111, 136, 146, 158, 166, 171, 182, 190, 196, 202, 223, 226, 239, 242, 265, 269, 324, 343, 351, 381, 382, 401, 403, 438, 446, 502, 519, 519, 521, 553, 568, 578, 597, 618, 629, 663, 663, 672, 676, 692], "q = (0, 0, 1/2)": [115, 115, 137, 138, 151, 151, 173, 173, 185, 185, 195, 195, 205, 205, 233, 233, 308, 308, 319, 319, 341, 341, 396, 397, 427, 428, 470, 470, 509, 509, 526, 526, 588, 588, 606, 606, 651, 652, 670, 670, 682, 682], "q = (1, 0, 1/2)": [126, 126, 147, 147, 153, 154, 162, 163, 183, 184, 207, 208, 218, 219, 228, 228, 272, 273, 334, 334, 374, 374, 383, 385, 416, 417, 446, 447, 517, 518, 553, 553, 594, 594, 596, 596, 648, 648, 657, 657, 689, 689]}, "dispersion_cm-1": {"(ζ, 0, 0)": {"ζ = 0": [0, 0, 0, 155, 155, 158, 164, 178, 185, 192, 207, 221, 221, 224, 232, 261, 272, 285, 301, 338, 355, 368, 370, 397, 432, 458, 467, 473, 509, 524, 559, 569, 570, 575, 582, 586, 616, 659, 663, 674, 687, 695], "ζ = 1/2*": [75, 88, 128, 134, 150, 163, 169, 169, 174, 183, 201, 202, 219, 230, 240, 243, 267, 295, 315, 336, 359, 360, 383, 387, 420, 439, 476, 486, 492, 500, 544, 556, 575, 585, 601, 617, 633, 651, 655, 671, 690, 691], "ζ = 1": [59, 86, 113, 134, 135, 152, 154, 165, 168, 174, 214, 217, 221, 230, 236, 250, 261, 272, 331, 335, 351, 359, 406, 408, 417, 420, 494, 497, 498, 516, 533, 540, 544, 571, 605, 629, 630, 652, 679, 681, 681, 686]}, "(0, ζ, 0)": {"ζ = 0": [0, 0, 0, 145, 155, 156, 164, 183, 184, 192, 207, 215, 221, 225, 232, 261, 270, 285, 294, 338, 355, 366, 369, 399, 431, 458, 467, 473, 509, 524, 560, 564, 569, 575, 582, 586, 616, 650, 663, 679, 683, 699], "ζ = 1/2*": [42, 59, 117, 141, 147, 152, 159, 169, 170, 179, 191, 205, 226, 230, 233, 254, 269, 287, 313, 336, 353, 378, 386, 388, 426, 433, 474, 489, 508, 523, 550, 552, 554, 567, 596, 605, 624, 662, 671, 676, 682, 691], "ζ = 1": [59, 86, 113, 134, 135, 152, 154, 165, 168, 174, 214, 217, 221, 230, 236, 250, 261, 272, 331, 335, 351, 359, 406, 408, 417, 420, 494, 497, 498, 516, 533, 540, 544, 571, 605, 629, 630, 652, 679, 681, 681, 686]}, "(0, 0, ζ)": {"ζ = 0": [0, 0, 0, 145, 155, 155, 164, 178, 184, 192, 208, 221, 221, 224, 232, 261, 272, 285, 295, 338, 355, 366, 368, 397, 432, 458, 467, 473, 509, 524, 559, 566, 569, 578, 582, 586, 616, 650, 663, 674, 692, 695], "ζ = 1/4*": [67, 78, 112, 135, 140, 156, 169, 171, 181, 190, 199, 204, 215, 223, 240, 255, 279, 296, 301, 334, 352, 363, 385, 388, 422, 449, 475, 477, 497, 501, 551, 553, 579, 584, 591, 598, 637, 648, 665, 672, 688, 690], "ζ = 1/2": [115, 115, 137, 138, 151, 151, 173, 173, 185, 185, 195, 195, 205, 205, 233, 233, 308, 308, 319, 319, 341, 341, 396, 397, 427, 428, 470, 470, 509, 509, 526, 526, 588, 588, 606, 606, 651, 652, 670, 670, 682, 682]}}, "density_of_states": {"bin_width_cm-1": 40, "percent_of_modes": [0, 1, 4, 9, 11, 10, 5, 4, 5, 6, 5, 4, 6, 5, 7, 4, 8, 5]}, "mean_frequency_cm-1": 375, "mean_frequency_by_element_cm-1": {"Cu": 283, "Ni": 179, "O": 470}, "debye_temperature_of_the_mean_frequency_K": 719, "widest_gap_cm-1": 0, "zero_point_energy_meV_per_atom": 69.7, "vibrational_free_energy_meV_per_atom": {"50 K": 70, "100 K": 68, "200 K": 61, "298 K": 46, "600 K": -35, "1000 K": -197}, "vibrational_entropy_J_per_K_mol_atoms": {"50 K": 0.8, "100 K": 3.8, "200 K": 11.1, "298 K": 17.8, "600 K": 32.6, "1000 K": 44.7}, "isochoric_heat_capacity_J_per_K_mol_atoms": {"50 K": 2.1, "100 K": 7.0, "200 K": 14.5, "298 K": 18.7, "600 K": 23.0, "1000 K": 24.2}, "isochoric_specific_heat_at_298_K_J_per_g_K": 0.523, "mean_on_site_force_constant_N_per_m": {"Cu": 405, "Ni": 125, "O": 233}, "rms_displacement_along_one_axis_at_298_K_Å": {"Cu": 0.063, "Ni": 0.078, "O": 0.076}, "rms_displacement_along_one_axis_at_0_K_Å": {"Cu": 0.036, "Ni": 0.043, "O": 0.053}, "rms_displacement_by_axis_at_298_K_Å": {"Cu": {"a": 0.066, "b": 0.058, "c": 0.066}, "Ni": {"a": 0.084, "b": 0.079, "c": 0.074}, "O": {"a": 0.08, "b": 0.07, "c": 0.078}}}, "structure": {"cell": {"a": 7.344, "b": 9.602, "c": 5.285, "beta": 133.24}, "sites": [["Cu", "4a", 0, 0, 0], ["Cu", "4c", 0.25, 0.25, 0], ["Ni", "4e", 0, 0.4186, 0.25], ["O", "8f", 0.1776, 0.1617, 0.6366], ["O", "8f", 0.2001, 0.4166, 0.7782]], "relaxed_in": "r²SCAN+U (U = 2.4 eV on Ni)", "starting_structure": "a calculated one from the Materials Project"}, "ground_state": {"method": "r²SCAN+U", "program": "dft", "energy_above_hull_meV_per_atom": 75, "magnetic_order": "antiferromagnetic"}, "notes_on_the_results": {"notes": ["The zone's boundary is listed only where a wave doubles the cell. The softest mode there has 35% of its kinetic energy on Cu, 34% on Ni and 31% on O.", "The spectrum has no gap wider than 6 cm⁻¹.", "The forces are those of its calculated antiferromagnetic order at 0 K."]}, "run_times": {"this_property": ["r²SCAN+U single point, 195 runs (spin-polarised): from 2.5 min (28 atoms, 256 k-points) to 15 min (56 atoms, 128 k-points) on 16 vCPUs, summing to 23 h.", "r²SCAN+U single point, 21 runs (spin-polarised): from 3.1 min (28 atoms, 256 k-points) to 10 min (56 atoms, 128 k-points) on 16 vCPUs (AMD EPYC), summing to 2.4 h.", "PBEsol+U single point (28 atoms, 48 k-points, spin-polarised): 22 s on 16 vCPUs (AMD EPYC).", "PBEsol+U search for the lowest filling of the orbitals (28 atoms, 12 k-points, spin-polarised, light settings): 2.2 min on 4 vCPUs (AMD EPYC).", "PBEsol+U single point, 3 runs (28 atoms, spin-polarised): from 19 s (48 k-points) to 46 s (192 k-points) on 16 vCPUs (AMD EPYC), summing to 1.8 min.", "PBEsol+U relaxation (28 atoms, 80 k-points, spin-polarised, 5 steps): 35 s on 16 vCPUs (AMD EPYC).", "PBEsol+U single point with band energies, 2 runs (28 atoms, 168 k-points, spin-polarised): 32 s (bands at 37 k-points) and 90 s (bands at 275 k-points) on 16 vCPUs (AMD EPYC).", "PBEsol+U DFPT permittivity and Born charges with their ground state (28 atoms, 168 k-points, further k-points of its own for the field's response, spin-polarised): 11 min on 16 vCPUs (AMD EPYC).", "phonopy, phonon spectrum and thermal properties from given force constants (14 atoms): 26 s on 4 vCPUs (Intel Xeon).", "phonopy, phonon density of states from given force constants (14 atoms): 13 s on 4 vCPUs (Intel Xeon).", "phonopy, phonon dispersion from given force constants (14 atoms): 2 s on 4 vCPUs (Intel Xeon).", "Together these used 408 vCPU-hours."]}}